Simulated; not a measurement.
{"formula": "Sc4NbRu5", "space_group": "P4/mmm", "property": "optical response and colour of a metal", "method": {"name": "r²SCAN", "program": "dft", "known_error": "In our tests on 21 metals, its reflectance near 633 nm missed the measured one by 4 percentage points in the median, but by 19 to 28 in copper, TiN and AuAl₂, and in an earlier test by 38 in VN."}, "notes": ["The spectrum is that of independent particles, without local fields or spin–orbit coupling. The free electrons' damping isn't calculated, but taken as 0.1 eV. The transitions between bands are smeared by 0.1 eV, and their lifetimes, which would smooth peaks and dips, are left out.", "A reflectance is a flat surface's at normal incidence, and the colour is that of its mirror reflection in daylight. They and ε are means over polarisations. The film is free-standing and has that mean ε, and the sunlight is AM1.5G. The sphere is far smaller than the wavelength, and a value for a range is a mean over photon energy. The dip is the lowest clear local minimum from 390 to 750 nm, and its place is only rough.", "The lowest plasmon is taken as the first energy at which ε₁ rises through zero with an ε₂ under 2, or under 5 if that zero is sharp. The strongest peak of energy loss can lie far higher. Over 8 eV ε₁ often grazes zero, so the plasmon can be many eV wide, and another zero could have counted. Its energy hasn't been tested against measurement."], "structure": {"cell": {"a": 3.179, "c": 16.025}, "sites": [["Sc", "2g", 0, 0, 0.2028], ["Sc", "2g", 0, 0, 0.4006], ["Nb", "1a", 0, 0, 0], ["Ru", "1d", 0.5, 0.5, 0.5], ["Ru", "2h", 0.5, 0.5, 0.0934], ["Ru", "2h", 0.5, 0.5, 0.2979]], "relaxed_in": "r²SCAN", "starting_structure": "a calculated one from the Alexandria database"}, "values": {"unscreened_plasma_energy_of_free_electrons_eV": 5.74, "least_unscreened_plasma_energy_over_polarisations_eV": 4.7, "polarisation_of_plasmon_and_onset": "across c", "lowest_plasmon_eV": 11.24, "interband_onset_eV": null, "reflectance_percent": {"450 nm": 47, "550 nm": 48, "633 nm": 50, "650 nm": 52}, "permittivity_at_633_nm": {"ε1": 2.1, "ε2": 18}, "dip_in_reflectance": {"wavelength_nm": 580, "reflectance_percent": 46}, "interband_ε2": {"0.5 eV": 38, "0.75 eV": 18, "1 eV": 11, "1.25 eV": 13, "1.5 eV": 19, "2 eV": 16, "3 eV": 18, "5 eV": 14}, "colour_CIELAB": {"L*": 75, "a*": 0, "b*": 0, "C*": 0}, "sunlight_absorbed_by_an_opaque_piece_percent": 43, "daylight_through_a_10_nm_film_percent": 25, "width_of_hyperbolic_range_eV": 0.0, "absorption_of_a_small_sphere_in_water_um2_per_um3": {"400 to 700 nm": 12, "700 to 1350 nm": 6.9}, "mean_interband_ε2_from_800_to_2500_nm": 17}, "ground_state": {"method": "r²SCAN", "program": "dft", "energy_above_hull_meV_per_atom": 22, "magnetic_order": "none"}, "notes_on_the_results": {"notes": ["The free electrons' plasma energy is 5.74 eV (6.2 across c and 4.7 along c). The plasmon is given for light polarised across c, where the crystal conducts best. That polarisation's ε₁ first rises through zero at 1.41 eV, but with an ε₂ of 12 that is too damped to count as a plasmon. The lowest zero that is sharp, or has little loss, is the plasmon at 11.24 eV.", "Up to 8 eV, the mean ε₂ of the transitions between bands has local peaks of 21 at 1.7 eV and 23 at 4.0 eV. For light polarised across c, the ε₂ of the transitions between bands is already over 1 at 0.3 eV, the lowest energy that is looked at, so no onset is given. A clear window, in which it stays under 1 just above the plasmon, is looked for only where the plasmon lies under 5 eV.", "At 633 nm, by axis, ε is 4.1 + 17i across c and −1.9 + 18i along c. Depending on the polarisation, it reflects 48% across c and 54% along c, a contrast of 6 points.", "Between 0.5 and 5 eV, a small sphere of it in water absorbs with its most prominent peak at 1.34 eV, where its cross-section for each volume is 9.6 μm² per μm³ and ε is −2.9 + 12i for the polarisation that absorbs most. By 5 eV that cross-section has risen further, to 36. The sphere's plasmon needs ε₁ near −3.5 and a small ε₂.", "From 1.59 eV to 2.03 eV, ε₁ is negative for one polarisation and positive for another, and that is the widest of several such stretches. But to count as hyperbolic it has to be larger in size than ε₂ in both, and no such range is 0.05 eV wide. Within that stretch it comes nearest at 1.84 eV, where ε is 5.6 + 20i across c and −4.3 + 22i along c."]}, "run_times": {"this_property": ["r²SCAN single point with independent-particle optics (10 atoms, 392 k-points, 169 bands, k·p interpolation between the k-points): 2.1 min on 4 vCPUs (AMD EPYC)."]}}